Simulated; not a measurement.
{"formula": "TaAsPCl13", "space_group": "Cmc2_1", "property": "band gap", "method": {"name": "HSE06, without phonons or spin–orbit coupling, but for the values that name the coupling", "program": "dft", "known_error": ""}, "notes": ["The change that spin–orbit coupling makes to the gap is from HSE06 made self-consistent with it.", "Coordinates of k are in the reciprocal axes of the conventional cell."], "values": {"band_gap_eV": 3.95, "gap_type": "direct", "valence_top_at": "zone-boundary point k = (0, 1, 0)", "conduction_bottom_at": "zone-boundary point k = (0, 1, 0)", "least_direct_gap_eV": 3.95, "band_gap_with_spin_orbit_eV": 3.87, "least_direct_gap_with_spin_orbit_eV": 3.87}, "structure": {"cell": {"a": 9.91, "b": 15.746, "c": 11.375}, "sites": [["Ta", "4a", 0, 0.2114, 0], ["As", "4a", 0, 0.4561, 0.1477], ["P", "4a", 0, 0.1339, 0.4651], ["Cl", "4a", 0, 0.0913, 0.124], ["Cl", "4a", 0, 0.1326, 0.6361], ["Cl", "4a", 0, 0.2513, 0.4116], ["Cl", "4a", 0, 0.3327, 0.8801], ["Cl", "4a", 0, 0.4446, 0.3413], ["Cl", "8b", 0.1606, 0.0766, 0.4061], ["Cl", "8b", 0.1678, 0.454, 0.6328], ["Cl", "8b", 0.1687, 0.1493, 0.8841], ["Cl", "8b", 0.1689, 0.2739, 0.1209]], "relaxed_in": "r²SCAN+rVV10", "starting_structure": "a measured one from the Crystallography Open Database"}, "ground_state": {"method": "r²SCAN+rVV10", "program": "dft", "energy_above_hull_meV_per_atom": 6, "band_gap_eV": 3.19, "band_gap_with_spin_orbit_eV": 3.11, "magnetic_order": "none"}, "notes_on_the_results": {"notes": ["The remaining notes are on the crystal's structure and ground state.", "Its volume ends 6% smaller than in the measured structure from which it began. The calculation leaves out thermal and zero-point expansion."]}, "run_times": {"this_property": ["HSE06 single point with band energies, 2 runs (32 atoms, 8 k-points): 24 s (bands at 4 k-points) and 32 s (bands at 1 k-point) on 32 vCPUs (AMD EPYC).", "HSE06+SOC single point with band energies (32 atoms, 8 k-points, bands at 1 k-point): 3.7 min on 32 vCPUs (Intel Xeon).", "Together these used 2.5 vCPU-hours."]}}